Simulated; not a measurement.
{"formula": "SrPaMo2O8", "space_group": "I-4", "property": "refractive index and optical absorption", "method": {"name": "r²SCAN+U by independent particles, moved to HSE06's gap, without excitons, local fields, phonons or spin–orbit coupling", "program": "dft", "known_error": "We have no test on magnets, and in our tests on 54 other crystals with direct gaps over 1.2 eV, it missed the refractive index measured below the gap by 3% on average."}, "notes": ["In a magnet one shift for all transitions is crude, and those within an ion's own shell, which colour many such crystals, are missing. With Pa, spin–orbit coupling could lower the edge by anything from almost nothing to about 1.2 eV, and no value from this spectrum is corrected for that. If p, d or f levels of Pa form a band edge, spin–orbit coupling mixes them, which can brighten a weak or forbidden transition, though not one that parity forbids. r²SCAN+U misplaces the f levels of Pa, so the transitions from or to them are unreliable.", "Spin–orbit coupling, which is left out, may change the gap and this spectrum.", "The onsets share the error of HSE06's gap. In our one test on a magnet of a 4d or 5d metal HSE06's gap was about 2 eV wider than the measured one, and in 44 magnetic insulators of 3d metals it missed by 0.7 eV on average.", "Coordinates of k are in the reciprocal axes of the conventional cell.", "The remaining notes are on the crystal's structure and ground state.", "Few compounds of Pa have been made, so a missing competing phase is likelier than usual.", "The gap in r²SCAN+U may be too narrow, but a U on Mo or W can also open a gap in a crystal that is really a metal.", "r²SCAN+U can choose the wrong magnetic order, or give one to a crystal that really has none."], "caution": "Some of these results are doubtful; see the notes after them.", "structure": {"cell": {"a": 5.29, "c": 11.297}, "sites": [["Sr", "2a", 0, 0, 0], ["Pa", "2c", 0, 0.5, 0.25], ["Mo", "2b", 0, 0, 0.5], ["Mo", "2d", 0, 0.5, 0.75], ["O", "8g", 0.1639, 0.2455, 0.4123], ["O", "8g", 0.1972, 0.7592, 0.8274]], "relaxed_in": "r²SCAN+U (U = 2.7 eV on Mo)", "starting_structure": "a calculated one from the Alexandria database"}, "values": {"refractive_index_at_long_wavelengths": 2.52, "electronic_permittivity": 6.33, "refractive_index_at_589_nm": 2.51, "refractive_index_at_589_nm_by_polarisation": {"across c": 2.71, "along c": 2.08}, "birefringence_at_long_wavelengths": 0.103, "birefringence_at_589_nm": 0.629, "abbe_number": null, "onset_of_direct_absorption_at_1_per_μm_eV": 1.42, "onset_above_band_gap_eV": 0.03, "onset_of_direct_absorption_at_10_per_μm_eV": 1.86, "direct_absorption_at_589_nm_per_μm": 23, "efficiency_of_an_ideal_solar_cell_0.5_μm_thick_by_direct_absorption_percent": 32.0}, "ground_state": {"method": "r²SCAN+U", "program": "dft", "energy_above_hull_meV_per_atom": 177, "magnetic_order": "ferromagnetic"}, "notes_on_the_results": {"notes": ["Every transition is moved up by 0.46 eV, which makes the least direct gap 1.42 eV, as in HSE06. The band gap in HSE06 is 1.39 eV, and without phonons nothing is absorbed between the two.", "The transition across r²SCAN+U's least direct gap, at a point near k = (0.01, 0.51, 0.01), is weak: its Kane energy 2|p|²/m is 0.02 eV, as a mean over polarisations (0.03 across c and 0.00 along c). No transition at that point up to 3.0 eV higher has a mean Kane energy of 1 eV.", "Up to 8 eV, the mean ε₂, smoothed by 0.1 eV, has peaks of 4.6 at 2.1 eV, 1.8 at 3.2 eV, 4.6 at 4.8 eV and 5.2 at 6.8 eV.", "Light of 589 nm lies above the direct gap, so the index there is the real part of a complex one, which we haven't tested and which can change fast with the wavelength. The mean index doesn't rise from 656 nm to 486, where it is 3.03 and 1.98, so it has no Abbe number.", "Sunlight (AM1.5G) offers 33.1 mA/cm² above the band gap of 1.39 eV, of which a film 500 nm thick on a mirror, with no reflection at its front, absorbs 31.7. With only the radiative loss of a perfect absorber with that gap, a film's efficiency would be 32.0%.", "HSE06 can hold up moments and open a false gap in a compound of a 4d or 5d metal that is really a metal, as many ruthenates and molybdates are."]}, "run_times": {"this_property": ["HSE06 single point with band energies, 2 runs (12 atoms, 4×4×4 k-mesh, bands at 5 k-points, spin-polarised): 3.1 to 3.8 min each on 16 vCPUs (Intel Xeon).", "PBEsol+U single point, 2 runs (12 atoms, 16 k-points, spin-polarised): 11 to 15 s each on 4 vCPUs (Intel Xeon).", "PBEsol+U search for the lowest filling of the orbitals (12 atoms, 16 k-points, spin-polarised, light settings): 90 s on 4 vCPUs (Intel Xeon).", "r²SCAN+U single point with independent-particle optics, 2 runs (12 atoms, 256 k-points, spin-polarised): 3.2 min (1 k-point for the optics, 43 empty bands) and 26 min (63 empty bands, k·p interpolation between the k-points) on 4 vCPUs (Intel Xeon).", "Together these used 3.9 vCPU-hours."]}}